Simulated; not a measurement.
{"formula": "Zr3SiO", "space_group": "Cmcm", "property": "electric field gradients and quadrupole couplings", "method": {"name": "r²SCAN", "program": "dft", "known_error": "In our tests on 74 crystals, 83 quadrupole couplings of various elements lay typically 10% from the measured ones, and within 25% four times in five, though small ones can be far off."}, "notes": ["The gradients are for atoms at rest. Vzz is the tensor's principal value of largest size. A coupling is the size of eQVzz/h, for the isotope's tabulated quadrupole moment Q (Stone, IAEA, INDC(NDS)-0833, 2021). A site's number counts its element's sites in the structure's order."], "caution": "Some of these results are doubtful; see the notes after them.", "structure": {"cell": {"a": 3.508, "b": 11.071, "c": 8.498}, "sites": [["Zr", "4c", 0, 0.0593, 0.25], ["Zr", "8f", 0, 0.3618, 0.055], ["Si", "4c", 0, 0.7441, 0.25], ["O", "4a", 0, 0, 0]], "relaxed_in": "r²SCAN", "starting_structure": "a calculated one from the Open Quantum Materials Database"}, "values": {"sites": {"Zr1": {"Vzz_1e21_V_per_m2": -5.61, "asymmetry": 0.83, "isotope": "91Zr", "quadrupole_coupling_size_MHz": 23.9, "highest_NQR_line_MHz": 6.5}, "Zr2": {"Vzz_1e21_V_per_m2": -6.26, "asymmetry": 0.28, "isotope": "91Zr", "quadrupole_coupling_size_MHz": 26.6, "highest_NQR_line_MHz": 7.87}, "Si": {"Vzz_1e21_V_per_m2": 0.8, "asymmetry": 0.78}, "O": {"Vzz_1e21_V_per_m2": 2.73, "asymmetry": 0.05, "Vzz_axis": "along a", "isotope": "17O", "quadrupole_coupling_size_MHz": 1.69, "highest_NQR_line_MHz": 0.507}}}, "ground_state": {"method": "r²SCAN", "program": "dft", "energy_above_hull_meV_per_atom": 18, "magnetic_order": "none"}, "notes_on_the_results": {"notes": ["By Löwdin's projections, O's p orbital along the axis of Vzz holds 1.61 electrons, and the two across it 1.66 each on average. These counts move charge from anions to cations, so they compare only between sites with like neighbours, and to about 0.03 electron. In our tests an imbalance of under 0.2 electron followed the gradient poorly.", "At Zr1, Zr2 and Si, a coarser mesh of k-points may change the gradient by up to a quarter, or by 0.04 × 10²¹ V/m² where it is small.", "Where the asymmetry is near 1, Vzz's sign and axis say little."]}, "run_times": {"this_property": ["r²SCAN single point with electric field gradients, 2 runs (10 atoms): 10 s (1,080 k-points) and 17 s (2,430 k-points) on 16 vCPUs (AMD EPYC).", "r²SCAN single point (10 atoms, 576 k-points): 28 s on 4 vCPUs (AMD EPYC).", "Together these used 9.1 vCPU-minutes."]}}